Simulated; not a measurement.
{"formula": "Ag2Te", "space_group": "P2_1/c", "property": "electric field gradients and quadrupole couplings", "method": {"name": "r²SCAN", "program": "dft", "known_error": "In our tests on 74 crystals, 83 quadrupole couplings of various elements lay typically 10% from the measured ones, and within 25% four times in five, though small ones can be far off."}, "notes": ["The gradients are for atoms at rest. Vzz is the tensor's principal value of largest size. A site's number counts its element's sites in the structure's order.", "Spin–orbit coupling is left out, which can move the gradients at and beside Te. In our tests it moved some heavy elements' by next to nothing, and Bi's in Bi₂Se₃ by over half.", "The remaining notes are on the crystal's structure and ground state.", "A real form can lie above another if it is made at high pressure or temperature. DFT can also misrank two forms, as r²SCAN puts rutile above anatase, and hcp Co above bcc.", "r²SCAN puts Cu's and Ag's filled d levels too high, so such a compound's gap is typically 0.6 to 1.1 eV too narrow, and can close."], "caution": "Some of these results are doubtful; see the notes after them.", "structure": {"cell": {"a": 8.004, "b": 4.498, "c": 9.054, "beta": 121.93}, "sites": [["Ag", "4e", 0.0322, 0.1174, 0.1589], ["Ag", "4e", 0.3349, 0.645, 0.3471], ["Te", "4e", 0.2724, 0.1468, 0.5316]], "relaxed_in": "r²SCAN", "starting_structure": "a measured one from the Crystallography Open Database"}, "values": {"sites": {"Ag1": {"Vzz_1e21_V_per_m2": 4.15, "asymmetry": 0.14, "Vzz_axis": "at 68° to its shortest bond (to Ag)"}, "Ag2": {"Vzz_1e21_V_per_m2": 3.4, "asymmetry": 0.44, "Vzz_axis": "at 78° to its shortest bond (to Te)"}, "Te": {"Vzz_1e21_V_per_m2": 8.3, "asymmetry": 0.52}}}, "ground_state": {"method": "r²SCAN", "program": "dft", "energy_above_hull_meV_per_atom": 9, "magnetic_order": "none"}, "notes_on_the_results": {"notes": ["By Löwdin's projections, Ag1's d orbitals hold 9.89 electrons, and dxy + dx²−y² − (dxz + dyz)/2 − dz² is −0.01, with z along the axis of Vzz; Ag2's d orbitals hold 9.91 electrons, and dxy + dx²−y² − (dxz + dyz)/2 − dz² is −0.01, with z along the axis of Vzz. These counts move charge from anions to cations, so they compare only between sites with like neighbours, and to about 0.03 electron. A positive imbalance makes Vzz more positive, but uneven p orbitals, which aren't counted, often outweigh it.", "At Te, a coarser mesh of k-points may change the gradient by up to a quarter, or by 0.04 × 10²¹ V/m² where it is small.", "The remaining notes are on the crystal's structure and ground state.", "The crystal lies 9 meV per atom above another structure of this formula, one from our own calculations in space group P2_1/c too but with its atoms arranged differently."]}, "run_times": {"this_property": ["r²SCAN single point with electric field gradients, 2 runs (12 atoms): 20 s (324 k-points) and 26 s (686 k-points) on 16 vCPUs (AMD EPYC).", "r²SCAN single point (12 atoms, 324 k-points): 22 s on 16 vCPUs (AMD EPYC).", "Together these used 18 vCPU-minutes."]}}